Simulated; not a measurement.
{"step": "Ni(C2H5)Cl* → NiCl* + C2H5*", "face": "Ni₂Al₃(10-11)", "about": "Part of a network of reactions for the thermal atomic layer deposition of Ni2Al3 on itself. The slab was cut from the crystal at rev-vdW-DF2's lattice (a = 4.023, c = 4.895 Å), and is 8.5 Å thick, with its lowest 56% of atoms held and Al outermost. In rev-vdW-DF2 it had the lowest surface energy of 27 endings of 9 low-index faces that aren't polar, each in its smallest cell, at chemical potentials midway between those of the film's equilibria with its two neighbouring solids. In rev-vdW-DF2's tests of this slab with Cl, CO and an adatom, a finer k-mesh than the energies' moved an energy of adsorption by up to 0.01 eV (0.9%), a wider cell (where the site was the same) by 0.01 eV (0.9%), and more held layers by 0.04 eV (2.9%), where the percentages are of those energies' mean size.", "method": "Plane-wave PAW DFT in our DFT code. rev-vdW-DF2 made the structures and vibrations, from starts that learned potentials proposed, and r²SCAN+rVV10, optB88-vdW and RPBE are single points on those structures. optB88-vdW is close kin to rev-vdW-DF2, so their agreement shows little, and RPBE has no dispersion, so it binds large fragments too weakly. A star marks what is adsorbed. Each fragment is alone in its cell on a clean face, where a film that grows is crowded and rough. Energies are electronic, with no zero-point energy unless they say so. The slab is Al60Ni30, with its lowest 50 atoms held, in a cell of 1.21 nm² by 25 Å, with a dipole correction. Its k-mesh is 2×2 shifted for structures and 3×3 for energies, which are extrapolated from a Gaussian smearing of 0.2 eV. Each energy had a search for lower electronic states. rev-vdW-DF2's also tested for a magnet, and the other methods have spin only where it found one. Wavenumbers are with the slab held still, so by the reduced mass the stretch of a bond to one of its atoms is too low, by up to about half where that atom is much the lighter. Reactants and products are each at their lowest found, and apart, from runs that aren't among those timed here. Atoms count as bonded within 1.22 times the sum of their covalent radii plus 0.1 Å, and hollows of different stacking aren't told apart.", "search": "The learned potential PET-MAD began 18 scans and 40 guesses with the bonds half made, and refined the lowest, which it also tried at 24 other places. Another learned potential climbed from 32 copies of the lowest tops. DFT tried 4 of the lowest paths, and a lower one may exist. Moves between sites and conformers are taken to be faster than the step. One calculator jumped between all these structures, which is the likely cause of any warning on its trajectory's energy.", "known_errors": ["Against 15 barriers of small molecules on Ru, Rh, Ir and NiAl, derived from measurements (three are those of functionals that match molecular beams, one of them RPBE), the mean absolute error was 0.41 eV (46% of the mean size) in rev-vdW-DF2, 0.50 (55%) in r²SCAN+rVV10, 0.35 (39%) in optB88-vdW and 0.16 (18%) in RPBE. On average rev-vdW-DF2 put the 7 from the gas 0.56 eV (77%) too low, the 5 splittings on the surface 0.29 eV (31%) too low and the 3 recombinations 0.28 eV (22%) too high. In rev-vdW-DF2, 29 differences between them of over 0.2 eV (0.87 on average) were 58% off, and 86% had the right sign. So rev-vdW-DF2 missed our pass mark (0.2 eV and 25%, with differences under 50% off and 85% right in sign). RPBE met it. Trends between faces are barely tested. No measured case had a halogen, a precursor or a large ligand, or was on Mo or a silicide.", "In all 26 whole reactions that were checked against tabulated enthalpies (of metal halides, carbonyls and RuO₄), all four methods put the way from the gaseous precursor to the film too far uphill, by a mean 1.6 to 1.9 eV a molecule (47% to 57% of the mean size). Their spread doesn't show this error, and how it's shared among the steps is unknown.", "A random 162 steps were searched again on PET-MAD alone, about three times as hard and from another seed. In rev-vdW-DF2 its top was over 0.1 eV lower (about 14% of a typical barrier) in 24, and that much higher in 11. Only 10 of the lower ones were converged saddles that lead to the products, and those were at most 0.5 eV lower.", "As a test of the program alone, VASP made r²SCAN+rVV10 single points on the same structures for 1099 steps of smaller fragments without spin. Its barriers differed from our DFT code's by a mean 0.004 eV (0.6% of their mean size), and by at most 0.03."], "outcome": "The top is a saddle that was converged on DFT's forces, with a negative curvature along its mode. DFT relaxations from its two sides gave the structures before and after it. Those could stop at 0.05 eV/Å, so either may be a shelf and no true minimum.", "top_above_the_reactants_eV": {"r²SCAN+rVV10": 0.57, "optB88-vdW": 0.52, "RPBE": 0.59}, "reaction_energy_eV": {"rev-vdW-DF2": -0.37, "r²SCAN+rVV10": -0.3, "optB88-vdW": -0.4, "RPBE": -0.44, "range": "0.14 eV, 37% of their mean size (0.10 eV without RPBE)", "signs": "agree"}, "rates": {"about": "By transition-state theory, at kT/h over the highest in free energy of the top and the two sides, with no tunnelling, diffusion or count of equivalent paths. Where two fragments meet, a constant is per site, and is to be multiplied by both coverages. The adsorbate's atoms vibrate harmonically on a rigid slab, with imaginary modes and those under 50 cm⁻¹ raised to that, which understates the entropy of what is loosely bound.", "°C": [200, 300, 400], "forward": {"rev-vdW-DF2_zero_point_change_to_the_top_eV": -0.02, "rev-vdW-DF2_prefactor_over_the_top_at_300_°C_per_s": "1.9e+12", "log10_rate_constant_per_s": {"rev-vdW-DF2": [6.9, 7.8, 8.5], "r²SCAN+rVV10": [6.3, 7.4, 8.1], "optB88-vdW": [6.9, 7.8, 8.5], "RPBE": [6.1, 7.2, 8.0], "range": [0.8, 0.6, 0.5], "range_without_RPBE": [0.6, 0.4, 0.4]}}, "backward": {"rev-vdW-DF2_zero_point_change_to_the_top_eV": -0.03, "rev-vdW-DF2_prefactor_over_the_top_at_300_°C_per_s": "1.3e+12", "log10_rate_constant_per_s": {"rev-vdW-DF2": [2.9, 4.5, 5.7], "r²SCAN+rVV10": [3.2, 4.8, 5.9], "optB88-vdW": [2.6, 4.3, 5.5], "RPBE": [1.4, 3.3, 4.6], "range": [1.8, 1.5, 1.3], "range_without_RPBE": [0.6, 0.5, 0.4]}}}, "in_rev-vdW-DF2": {"apart": {"Ni(C2H5)Cl*": "Ni to 4 Al; C to 1 Al; Cl to 1 Al", "NiCl*": "Ni to 4 Al; Cl to 1 Al", "C2H5*": "C to 1 Al"}, "along_the_path": {"before": {"eV_against_the_top_on_the_structures_mesh": -0.47, "parting_Ni1–C2_Å": 2.02, "bonded": "Ni to 4 Al; C to 1 Al; Cl to 1 Al"}, "top": {"eV_against_the_top_on_the_structures_mesh": 0.0, "parting_Ni1–C2_Å": 3.1, "bonded": "Ni to 4 Al; C to 1 Al; Cl to 1 Al"}, "after": {"eV_against_the_top_on_the_structures_mesh": -0.8, "parting_Ni1–C2_Å": 4.59, "bonded": "Ni to 4 Al; C to 1 Al; Cl to 1 Al"}}, "at_the_top": {"bonds_to_the_slab_Å": {"Ni1–Al(s)": [2.35, 2.36, 2.38, 2.43], "C2–Al(s)": [2.15], "Cl9–Al(s)": [2.36]}, "own_bonds_Å": {"C2–H3": 1.12, "C2–H4": 1.11, "C2–C5": 1.53, "C5–H6": 1.1, "C5–H7": 1.1, "C5–H8": 1.11, "Ni1–Cl9": 2.28}, "bader_charge_e": -2.91, "bader_charges_e": {"Ni1": -1.43, "C2": -0.63, "H3": -0.1, "H4": 0.01, "C5": 0.02, "H6": 0.01, "H7": -0.03, "H8": -0.03, "Cl9": -0.73}, "work_function_eV": {"clean": 3.87, "with_it": 4.0}, "largest_move_of_a_slab_atom_Å": 0.32, "wavenumbers_cm-1": "42i 66 92 114 136 160 162 195 209 230 280 358 488 856 924 971 1146 1184 1343 1353 1390 1431 2710 2828 2911 2919 2949", "structure_Å": "Ni1 0.00 0.00 1.48; C2 2.19 -2.13 2.05; H3 2.79 -3.08 2.06; H4 2.91 -1.42 2.50; C5 0.98 -2.34 2.95; H6 1.26 -2.74 3.95; H7 0.25 -3.05 2.51; H8 0.42 -1.40 3.14; Cl9 1.06 1.72 2.54; Al(s) 1.75 -1.10 0.20; Al(s) -1.57 0.93 0.00; Al(s) 1.13 1.64 0.18; Al(s) -0.87 -1.64 0.02"}}, "run_times": ["a search for a fragment's poses with the learned potential PET-MAD (99 atoms): 755 s on 16 vCPUs (Intel Xeon).", "a search for a step's saddles with the learned potential PET-MAD (99 atoms): 1,944 s on 16 vCPUs (AMD EPYC).", "rev-vdW-DF2 search for a saddle and its ends in our DFT code, with the learned potential PET-MAD choosing the steps, 3 runs (99 atoms): 205 to 1,569 s each on 16 vCPUs (AMD EPYC, Intel Xeon).", "rev-vdW-DF2 relaxation of a slab in our DFT code (90 atoms): 31 s on 16 vCPUs (AMD EPYC).", "rev-vdW-DF2 single point on a slab in our DFT code, with a search for lower electronic states, 3 runs (90 to 99 atoms): 43 to 650 s each on 16 vCPUs (AMD EPYC, Intel Xeon).", "r²SCAN+rVV10 single point on a slab in our DFT code, with a search for lower electronic states, 2 runs (90 to 99 atoms): 119 to 135 s each on 16 vCPUs (AMD EPYC).", "optB88-vdW single point on a slab in our DFT code, with a search for lower electronic states, 2 runs (90 to 99 atoms): 32 to 114 s each on 16 vCPUs (AMD EPYC, Intel Xeon).", "RPBE single point on a slab in our DFT code, with a search for lower electronic states, 2 runs (90 to 99 atoms): 42 to 61 s each on 16 vCPUs (AMD EPYC, Intel Xeon).", "searches for saddles and their ends with a learned potential, and not DFT (99 atoms): 29 s on one shared H100.", "rev-vdW-DF2 force constants of an adsorbate by finite differences in our DFT code, 2 runs (99 atoms): 460 to 497 s each on 16 vCPUs (AMD EPYC)."]}